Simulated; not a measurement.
{"formula": "CoB4O7", "space_group": "Cmcm", "property": "band gap and magnetic moments under pressure", "method": {"name": "r²SCAN+U (U = 2.3 eV on Co), from cells of slightly less and more volume with the shape and atoms relaxed, at 0 K", "program": "dft", "known_error": "In our tests of r²SCAN on nine mostly stiff crystals without moments, the gap's dE/d ln V was on average 1.0 eV from the measured one and its dE/dP 7 meV per GPa, though a soft crystal's error per GPa can be many times that, and those tests say nothing of a magnet's slopes."}, "notes": ["The remaining notes are on the crystal's structure and ground state.", "A real form can lie above another if it is made at high pressure or temperature. DFT can also misrank two forms, as r²SCAN puts rutile above anatase, and hcp Co above bcc.", "In our tests on oxides, the gap in r²SCAN with a U missed measured ones by 0.5 eV on average, and was about as often too wide as too narrow.", "r²SCAN+U can choose the wrong magnetic order, or give one to a crystal that really has none."], "caution": "Some of these results are doubtful; see the notes after them.", "structure": {"cell": {"a": 10.859, "b": 6.474, "c": 5.174}, "sites": [["Co", "4c", 0, 0.2421, 0.25], ["B", "8e", 0.2966, 0, 0], ["B", "8g", 0.1172, 0.808, 0.25], ["O", "4c", 0, 0.9208, 0.25], ["O", "8g", 0.22, 0.9756, 0.25], ["O", "16h", 0.1287, 0.3172, 0.5225]], "relaxed_in": "r²SCAN+U (U = 2.3 eV on Co)", "starting_structure": "a calculated one from the Materials Project"}, "values": {"gap_slope_with_pressure_meV_per_GPa": null, "gap_slope_with_log_volume_eV": null, "least_direct_gap_slope_with_log_volume_eV": null, "log_moment_slope_with_log_volume": 0.01, "hydrostatic_bulk_modulus_GPa": 232}, "ground_state": {"method": "r²SCAN+U", "program": "dft", "energy_above_hull_meV_per_atom": 24, "band_gap_eV": 3.97, "magnetic_order": "antiferromagnetic"}, "notes_on_the_results": {"notes": ["With 2% less and more volume (steps of 0.02 in ln V), and the shape and atoms relaxed, in the same magnetic order, the pressure changes by +4.84 and −4.45 GPa, which is a bulk modulus of 232 GPa. Each 1% of volume changes a by 0.26%, b by 0.43% and c by 0.32%.", "The r²SCAN+U gap changes by −24 meV when squeezed and by +15 meV when stretched. Those make no single slope. The squeezed side alone gives a dE/d ln V of 1.21 eV and the stretched side 0.76, and neither counts as a result.", "The least direct gap changes by −20 meV when squeezed and by +11 meV when stretched. Those make no single slope. The squeezed side alone gives a dE/d ln V of 1.00 eV and the stretched side 0.55, and neither counts as a result.", "The integral of the spin density's size, which is 0.25 μB per atom, changes by −0.02% when squeezed and by +0.02% when stretched, so d ln m/d ln V is 0.01.", "The remaining notes are on the crystal's structure and ground state.", "The crystal lies 24 meV per atom above another structure of this formula, one from the Materials Project in space group Pbca."]}, "run_times": {"this_property": ["r²SCAN+U relaxation in a fixed cell, 7 runs (48 atoms, 108 k-points, spin-polarised): from 41 s (2 steps) to 91 s (6 steps) on 16 vCPUs (AMD EPYC), summing to 7.4 min.", "r²SCAN+U single point with band energies, 3 runs (48 atoms, 108 k-points, bands at 31 k-points, spin-polarised): 34 to 43 s each on 16 vCPUs (AMD EPYC), summing to 1.9 min.", "Together these used 2.5 vCPU-hours."]}}